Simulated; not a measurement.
{"formula": "Na2ZrTeS2", "space_group": "C2/m", "property": "refractive index and optical absorption", "method": {"name": "r²SCAN by independent particles, moved to HSE06's gap, without excitons, local fields, phonons or spin–orbit coupling", "program": "dft", "known_error": "In our tests on 54 crystals with direct gaps over 1.2 eV, it missed the refractive index measured below the gap by 3% on average, while Abbe numbers were about a quarter too high, and absorption near the edge was often only half the measured."}, "notes": ["If p, d or f levels of Te form a band edge, spin–orbit coupling mixes them, which can brighten a weak or forbidden transition, though not one that parity forbids.", "The onsets share the error of HSE06's gap. In our tests on 150 semiconductors to which it gave 1 to 4 eV, HSE06 missed the measured gap by 0.3 eV on average, and was up to about 1 eV too narrow in ionic ones.", "Coordinates of k are in the reciprocal axes of the conventional cell.", "The remaining notes are on the crystal's structure and ground state.", "The gap in r²SCAN is typically 20 to 30% too narrow, by our tests."], "caution": "Some of these results are doubtful; see the notes after them.", "values": {"refractive_index_at_long_wavelengths": 2.55, "electronic_permittivity": 6.5, "refractive_index_at_589_nm": 3.06, "refractive_index_at_589_nm_by_polarisation": {"at 18° from c": 2.85, "along b": 3.12, "at 38° from a": 3.2}, "birefringence_at_long_wavelengths": 0.231, "birefringence_at_589_nm": 0.342, "abbe_number": null, "onset_of_direct_absorption_at_1_per_μm_eV": 2.04, "onset_above_band_gap_eV": 0.37, "onset_of_direct_absorption_at_10_per_μm_eV": 2.5, "direct_absorption_at_589_nm_per_μm": 2.2, "efficiency_of_an_ideal_solar_cell_0.5_μm_thick_by_direct_absorption_percent": 17.0}, "structure": {"cell": {"a": 6.869, "b": 12.365, "c": 7.406, "beta": 109.81}, "sites": [["Na", "2a", 0, 0, 0], ["Na", "2d", 0, 0.5, 0.5], ["Na", "4g", 0, 0.3239, 0], ["Zr", "4h", 0, 0.1854, 0.5], ["Te", "4i", 0.229, 0, 0.7361], ["S", "8j", 0.2392, 0.1836, 0.2902]], "relaxed_in": "r²SCAN", "starting_structure": "a calculated one from the Open Quantum Materials Database"}, "ground_state": {"method": "r²SCAN", "program": "dft", "energy_above_hull_meV_per_atom": 36, "magnetic_order": "none"}, "notes_on_the_results": {"notes": ["Every transition is moved up by 0.46 eV, which makes the least direct gap 2.00 eV, as in HSE06. The band gap in HSE06 is 1.67 eV, and without phonons nothing is absorbed between the two.", "The transition across r²SCAN's least direct gap, at the zone-boundary point k = (0.5, 0.5, −0.5), is forbidden or nearly so: its Kane energy 2|p|²/m is under 0.01 eV. The first transition at that point whose mean Kane energy is 1 eV or more lies 1.45 eV higher.", "The polarisations' onsets lie close together: their spread, from where one reaches 1 per μm to where all do, is 0.08 eV.", "Up to 9 eV, the mean ε₂, smoothed by 0.1 eV, has peaks of 6.8 at 2.9 eV, 8.0 at 5.0 eV and 5.7 at 8.0 eV.", "Light of 589 nm lies above the direct gap, so the index there is the real part of a complex one, which we haven't tested and which can change fast with the wavelength. The mean index rises by 0.4778 from 656 to 486 nm, for an Abbe number of 4.3, which doesn't count, since the crystal absorbs at or near those wavelengths.", "Sunlight (AM1.5G) offers 23.4 mA/cm² above the band gap of 1.67 eV, of which a film 500 nm thick on a mirror, with no reflection at its front, absorbs 13.7 by direct transitions. With only the radiative loss of a perfect absorber with that gap, a film's efficiency would be 17.0%. With so indirect a gap a real film also absorbs with a phonon's help, as silicon does, and could be far more efficient.", "Spin–orbit coupling, which is left out, narrows the least direct gap by 0.07 eV, and may move the onsets by as much."]}, "run_times": {"this_property": ["HSE06 single point with band energies (12 atoms, 4×4×4 k-mesh, bands at 2 k-points): 15 s on 16 vCPUs (AMD EPYC).", "r²SCAN single point with independent-particle optics (12 atoms, 4×4×4 k-mesh, 123 bands, k·p interpolation between the k-points): 66 s on 4 vCPUs (Intel Xeon).", "r²SCAN single point with independent-particle optics (12 atoms, 4×4×4 k-mesh, 1 k-point for the optics, 32 empty bands): 23 s on 4 vCPUs (Intel Xeon).", "Together these used 9.9 vCPU-minutes."]}}